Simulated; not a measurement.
{"material": "amorphous SiO₂/largely crystalline HfO₂ with an oxide layer of 75% Y and 25% La", "family": "dipole layers between amorphous silica and largely crystalline hafnia", "design": {"dopant": "Y", "codopant": "La", "share": 25}, "added_cations_1e14_per_cm2": {"La": 1.81, "Y": 5.44}, "method": "Learned potentials made this structure. NEP89 quenched the two films, and PET-MAD relaxed them, and then, with every mass set to 25 u, melted the middle of the stack at 5000 K, held it at 3200 K for 4.5 ps, cooled it to 1400 K in 9 ps and then to 100 K, and relaxed it. r²SCAN at 500 eV (PAW, Γ point, dipole correction) then relaxed it for up to 12 steps, towards 0.12 eV/Å. Atoms tagged 0 stayed where the potentials put them, and those tagged 2 moved as one body. The undoped stacks' and crystalline oxides' values were calculated beforehand in the DFT code, with the same PAW files. A threshold shift is the vacuum step of a blank, which is the same stack with a layer of HfO₂, less this stack's.", "check_against_measurements": "This method missed its check: for six elements, differences between mean shifts were 0.32 V off, where 0.25 was allowed and predicting no change gives 0.44. That supports a large change's direction, and not its size. The other quantities are unchecked. Measured with Y alone, in other stacks: −0.14 V for 0.1 nm of its oxide, and −0.22 V for 0.7 nm (Zheng et al., IEEE Transactions on Electron Devices, 2022).", "limits": "There is no silicon channel, gate metal or fixed charge, and the layer was put at the interface by hand. The potentials have no explicit long-range electrostatics. PET-MAD's energies favour large dipoles more than r²SCAN's do, so it probably exaggerates differences between layers. The slab's free faces can set its gap. The melt's height is fixed by an assumed volume for each oxide, which the added thickness mostly repeats.", "note": "This is one small glass. Its step scatters from glass to glass by 0.6 to 1.2 V, depending on the layer, so only the mean of many is a prediction. A state's shares are as the DFT code divides it among the atoms, and another division would give other shares.", "zero_of_the_shifts": "The blank only adds HfO₂ to HfO₂, which should shift nothing, yet its vacuum step lies 0.26 ± 0.05 V from that of the stack with no layer, for an unknown cause. So the zero of these shifts is unsure by about that much, and those from the blank were mostly more negative than the measured ones.", "threshold_shift_of_all_cells_V": {"mean": -0.357, "standard_error": 0.072, "cells": 128, "mean_from_the_stack_with_no_layer": -0.092}, "r2SCAN": {"vacuum_step_hafnia_less_silica_eV": -1.948, "slab_gap_eV": 3.945, "highest_filled_state_shares": {"O": 0.95, "Si": 0.04, "Hf": 0.0, "Y": 0.01, "La": 0.0}, "lowest_empty_state_shares": {"O": 0.4, "Si": 0.0, "Hf": 0.59, "Y": 0.0, "La": 0.01}, "threshold_shift_V": -0.055, "largest_force_left_eV_per_angstrom": 0.1, "dopants": {"La": {"effective_coordination_number": 6.05, "oxygen_bond_angstrom": 2.483, "share_of_its_oxygens_on_Si": 0.27, "share_of_its_oxygens_on_Hf": 0.73}, "Y": {"effective_coordination_number": 5.03, "oxygen_bond_angstrom": 2.238, "share_of_its_oxygens_on_Si": 0.5, "share_of_its_oxygens_on_Hf": 0.5}}, "Si_O_Si_bridges": 42, "oxygens_on_one_Si": 12, "O_O_bonds": 0}, "structure_from_the_learned_potentials": {"cell_angstrom": [10.5, 10.5, 30.0], "elements": "O O Si O Si Si Si O O O O Si O O O O O O O Si O Si O Si O Si Si O O Si O Si O O O O O Si O O Si O Si Si O O Si O O O O Si Si O O O Si O Si O O O O O O O O Si O Si Si O Hf O O Hf O Hf O O Hf O Hf O O O O O Hf Hf O O Hf O O O O Hf O O Hf O O O O O O O Hf Hf O O O O Hf O Hf O Hf Hf O O Hf Hf Hf O O Hf O O Hf O Hf O O O O Hf O Hf O O O O Y O O O O O Y La Y O Y O O Y Y O O O La O", "tags": "01110001101101101001010101101101101111000100010111111011000110001001110122111111122221211221121121211211112212212122222112221121222221112211212111111111111111111111", "positions_angstrom": [[1.367, 3.552, 9.208], [0.541, 4.835, 11.426], [6.852, 4.931, 9.753], [4.733, 4.938, 12.839], [2.68, 0.043, 7.413], [1.785, 3.06, 7.711], [7.221, 2.867, 6.096], [3.63, 6.736, 15.513], [9.083, 9.79, 11.14], [1.906, 1.447, 7.644], [6.63, 9.522, 11.755], [6.242, 8.849, 13.145], [5.672, 4.278, 8.8], [8.433, 9.283, 21.153], [5.331, 7.494, 12.809], [3.459, 10.0, 8.759], [6.958, 2.24, 13.173], [0.466, 3.497, 6.786], [2.461, 7.602, 8.738], [2.189, 1.612, 12.787], [6.526, 1.433, 5.695], [10.25, 6.2, 14.98], [8.234, 2.994, 7.448], [7.607, 10.218, 10.668], [9.153, 5.465, 6.719], [5.832, 6.006, 12.364], [6.793, 2.519, 11.606], [6.089, 9.77, 6.929], [0.876, 9.456, 12.271], [4.78, 6.289, 16.526], [8.081, 5.749, 9.037], [10.45, 8.96, 10.988], [1.396, 2.277, 11.534], [5.876, 3.805, 6.309], [3.301, 0.48, 12.655], [10.354, 7.35, 11.066], [6.14, 5.995, 10.793], [1.518, 3.728, 10.78], [10.291, 7.312, 8.032], [7.688, 7.738, 7.507], [4.943, 3.433, 7.62], [1.976, 9.156, 14.594], [8.811, 6.591, 7.839], [9.366, 3.856, 6.566], [3.839, 0.305, 6.265], [3.803, 8.54, 10.845], [5.399, 0.698, 6.661], [3.065, 4.19, 10.966], [10.355, 6.567, 13.439], [8.659, 6.466, 15.364], [0.024, 4.647, 15.173], [0.696, 6.347, 12.06], [7.279, 6.774, 14.633], [5.242, 8.067, 8.719], [5.113, 2.638, 11.546], [3.199, 2.889, 13.334], [3.756, 8.474, 9.29], [8.5, 3.417, 5.177], [6.584, 8.789, 8.096], [5.228, 9.718, 14.002], [2.189, 6.747, 12.352], [1.533, 9.385, 7.116], [3.312, 3.668, 7.409], [7.314, 9.8, 9.145], [7.344, 1.293, 10.719], [0.505, 9.265, 9.509], [5.182, 1.82, 7.852], [0.742, 9.94, 13.86], [7.392, 3.812, 10.815], [4.027, 3.701, 12.124], [1.046, 8.33, 8.295], [0.363, 7.177, 16.131], [8.444, 9.583, 23.289], [4.946, 0.518, 24.816], [5.094, 2.059, 15.996], [1.481, 0.025, 19.259], [3.152, 9.192, 19.06], [5.066, 5.333, 19.295], [1.511, 1.503, 20.846], [8.403, 1.467, 20.913], [10.207, 2.461, 20.732], [10.192, 5.451, 23.007], [1.44, 4.332, 23.293], [3.194, 0.195, 23.004], [3.192, 5.442, 22.998], [1.685, 6.812, 20.454], [10.194, 0.2, 22.996], [6.856, 6.48, 19.092], [1.286, 5.129, 19.397], [6.694, 6.918, 24.389], [1.442, 0.517, 24.817], [4.835, 6.783, 20.689], [8.416, 10.5, 19.392], [1.44, 2.959, 24.767], [5.091, 4.731, 17.033], [4.965, 9.297, 21.142], [4.939, 2.96, 24.771], [8.411, 5.192, 19.526], [3.192, 2.916, 22.811], [6.787, 9.144, 19.15], [6.666, 2.59, 20.726], [8.441, 5.771, 24.823], [10.083, 6.377, 19.134], [1.419, 4.016, 21.134], [1.429, 9.298, 21.089], [3.114, 1.431, 18.87], [10.193, 8.174, 22.81], [6.693, 8.172, 22.806], [6.723, 7.882, 20.699], [10.194, 6.921, 24.395], [4.943, 5.769, 24.812], [6.611, 3.93, 19.19], [10.194, 2.924, 22.809], [4.924, 1.54, 20.831], [3.194, 6.916, 24.386], [3.193, 8.168, 22.802], [10.195, 1.667, 24.391], [6.695, 0.199, 22.999], [6.694, 1.665, 24.394], [3.223, 2.682, 20.676], [1.467, 4.848, 17.47], [8.444, 0.517, 24.817], [1.443, 9.582, 23.288], [3.194, 1.665, 24.395], [10.208, 7.827, 20.719], [10.179, 1.088, 19.1], [8.443, 8.212, 24.762], [3.249, 8.084, 20.725], [4.942, 8.21, 24.76], [8.445, 2.959, 24.765], [4.943, 4.328, 23.292], [6.694, 5.447, 23.001], [8.444, 4.334, 23.294], [8.5, 10.022, 17.36], [10.174, 3.793, 19.188], [8.419, 3.978, 21.157], [1.446, 8.211, 24.761], [4.945, 9.582, 23.288], [4.973, 4.084, 21.136], [10.153, 3.806, 16.911], [1.445, 5.77, 24.818], [3.263, 4.194, 19.223], [6.688, 2.92, 22.814], [8.452, 6.747, 20.996], [2.231, 8.155, 16.538], [10.031, 9.004, 19.173], [7.455, 8.273, 14.03], [6.24, 6.819, 15.896], [6.801, 1.377, 18.879], [8.768, 2.391, 16.435], [10.081, 0.619, 16.356], [8.703, 7.821, 17.405], [4.984, 0.04, 19.251], [1.088, 1.082, 13.867], [6.836, 2.995, 17.109], [8.427, 4.816, 17.507], [9.891, 9.794, 14.65], [5.104, 1.371, 13.925], [3.242, 8.558, 12.814], [7.053, 5.742, 13.414], [0.989, 2.302, 16.716], [4.29, 6.865, 17.991], [3.062, 3.077, 16.933], [1.282, 9.991, 17.33]]}, "structure_after_r2SCAN": {"cell_angstrom": [10.5, 10.5, 30.0], "elements": "O O Si O Si Si Si O O O O Si O O O O O O O Si O Si O Si O Si Si O O Si O Si O O O O O Si O O Si O Si Si O O Si O O O O Si Si O O O Si O Si O O O O O O O O Si O Si Si O Hf O O Hf O Hf O O Hf O Hf O O O O O Hf Hf O O Hf O O O O Hf O O Hf O O O O O O O Hf Hf O O O O Hf O Hf O Hf Hf O O Hf Hf Hf O O Hf O O Hf O Hf O O O O Hf O Hf O O O O Y O O O O O Y La Y O Y O O Y Y O O O La O", "tags": "01110001101101101001010101101101101111000100010111111011000110001001110122111111122221211221121121211211112212212122222112221121222221112211212111111111111111111111", "positions_angstrom": [[1.367, 3.552, 9.208], [0.59, 4.806, 11.445], [6.863, 4.915, 9.753], [4.735, 4.917, 12.857], [2.68, 0.043, 7.413], [1.785, 3.06, 7.711], [7.221, 2.867, 6.096], [3.728, 6.625, 15.635], [9.083, 9.718, 11.145], [1.906, 1.447, 7.644], [6.648, 9.5, 11.782], [6.273, 8.813, 13.171], [5.672, 4.278, 8.8], [8.586, 9.063, 21.214], [5.351, 7.471, 12.821], [3.459, 10.0, 8.759], [7.018, 2.227, 13.166], [0.466, 3.497, 6.786], [2.461, 7.602, 8.738], [2.243, 1.576, 12.77], [6.526, 1.433, 5.695], [10.266, 6.103, 14.98], [8.234, 2.994, 7.448], [7.62, 10.184, 10.676], [9.153, 5.465, 6.719], [5.841, 5.978, 12.391], [6.85, 2.504, 11.599], [6.089, 9.77, 6.929], [0.904, 9.445, 12.252], [4.882, 6.175, 16.642], [8.081, 5.749, 9.037], [10.47, 8.932, 10.988], [1.446, 2.246, 11.522], [5.876, 3.805, 6.309], [3.358, 0.446, 12.632], [10.407, 7.321, 11.077], [6.162, 5.955, 10.824], [1.556, 3.702, 10.779], [10.291, 7.312, 8.032], [7.688, 7.738, 7.507], [4.943, 3.433, 7.62], [1.986, 9.105, 14.581], [8.811, 6.591, 7.839], [9.366, 3.856, 6.566], [3.839, 0.305, 6.265], [3.819, 8.515, 10.841], [5.399, 0.698, 6.661], [3.104, 4.158, 10.958], [10.357, 6.49, 13.445], [8.684, 6.37, 15.378], [0.056, 4.555, 15.187], [0.732, 6.315, 12.081], [7.301, 6.724, 14.676], [5.242, 8.067, 8.719], [5.168, 2.63, 11.548], [3.246, 2.846, 13.324], [3.756, 8.474, 9.29], [8.5, 3.417, 5.177], [6.584, 8.789, 8.096], [5.268, 9.688, 14.033], [2.214, 6.732, 12.411], [1.533, 9.385, 7.116], [3.312, 3.668, 7.409], [7.314, 9.8, 9.145], [7.391, 1.264, 10.733], [0.505, 9.265, 9.509], [5.182, 1.82, 7.852], [0.766, 9.917, 13.842], [7.435, 3.787, 10.786], [4.062, 3.674, 12.123], [1.046, 8.33, 8.295], [0.391, 7.066, 16.135], [8.594, 9.331, 23.352], [5.096, 0.266, 24.879], [5.205, 1.966, 16.001], [1.607, -0.187, 19.335], [3.28, 9.018, 19.144], [5.21, 5.135, 19.367], [1.649, 1.284, 20.903], [8.546, 1.256, 20.977], [10.348, 2.265, 20.777], [10.342, 5.199, 23.07], [1.59, 4.08, 23.356], [3.344, -0.057, 23.067], [3.343, 5.19, 23.061], [1.845, 6.596, 20.517], [10.344, -0.052, 23.059], [6.999, 6.281, 19.18], [1.43, 4.934, 19.454], [6.844, 6.666, 24.452], [1.592, 0.265, 24.88], [4.983, 6.558, 20.78], [8.567, 10.304, 19.461], [1.59, 2.707, 24.83], [5.227, 4.606, 17.095], [5.12, 9.072, 21.197], [5.089, 2.708, 24.834], [8.567, 4.993, 19.609], [3.342, 2.664, 22.874], [6.947, 8.933, 19.212], [6.802, 2.373, 20.776], [8.591, 5.518, 24.886], [10.23, 6.199, 19.213], [1.553, 3.796, 21.188], [1.581, 9.07, 21.174], [3.26, 1.252, 18.93], [10.343, 7.922, 22.873], [6.843, 7.92, 22.869], [6.864, 7.672, 20.768], [10.344, 6.669, 24.458], [5.093, 5.517, 24.875], [6.766, 3.735, 19.244], [10.344, 2.672, 22.872], [5.065, 1.317, 20.894], [3.344, 6.663, 24.448], [3.343, 7.916, 22.865], [10.345, 1.415, 24.454], [6.845, -0.053, 23.062], [6.844, 1.413, 24.457], [3.366, 2.464, 20.731], [1.587, 4.706, 17.517], [8.595, 0.265, 24.88], [1.593, 9.33, 23.351], [3.344, 1.413, 24.458], [10.368, 7.632, 20.775], [10.316, 0.922, 19.151], [8.593, 7.96, 24.825], [3.403, 7.869, 20.784], [5.093, 7.958, 24.823], [8.595, 2.707, 24.827], [5.093, 4.075, 23.355], [6.844, 5.195, 23.064], [8.594, 4.082, 23.357], [8.653, 9.815, 17.434], [10.31, 3.614, 19.23], [8.575, 3.755, 21.219], [1.596, 7.959, 24.824], [5.095, 9.329, 23.351], [5.127, 3.849, 21.196], [10.283, 3.69, 16.934], [1.596, 5.518, 24.881], [3.401, 4.004, 19.288], [6.838, 2.668, 22.876], [8.604, 6.535, 21.057], [2.251, 8.049, 16.489], [10.221, 8.846, 19.255], [7.474, 8.216, 14.063], [6.321, 6.76, 15.991], [6.936, 1.177, 18.943], [8.888, 2.249, 16.528], [10.19, 0.475, 16.426], [8.729, 7.6, 17.501], [5.123, -0.166, 19.307], [1.152, 1.043, 13.853], [6.958, 2.847, 17.152], [8.579, 4.71, 17.561], [9.917, 9.781, 14.631], [5.179, 1.339, 13.911], [3.274, 8.558, 12.798], [7.044, 5.698, 13.459], [1.106, 2.177, 16.704], [4.44, 6.701, 18.132], [3.193, 2.877, 17.01], [1.435, 9.873, 17.379]]}, "run_times": ["melt and quench of 2 cells with the learned potential PET-MAD, 64 runs (164 atoms): 2,254 to 5,238 s each on 4 vCPUs (AMD EPYC, Intel Xeon).", "r²SCAN relaxation, 128 runs (164 atoms): 128 to 759 s each on 16 vCPUs (AMD EPYC, Intel Xeon).", "HSE06 single point, 4 runs (164 atoms): 476 to 512 s each on 16 vCPUs (AMD EPYC)."]}